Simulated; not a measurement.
{"formula": "Bi2TeSe2", "space_group": "R-3m", "property": "point defect", "of": {"defect": "interstitial Se"}, "method": {"name": "HSE06 supercell at one k-point, with the atoms held where r²SCAN+rVV10 left them after a search in PBEsol, and corrected for its size", "program": "VASP 6.6.1, with our DFT code for the band gap and the permittivities, and pydefect 0.10.1 for the correction", "known_error": "This sort of defect wasn't checked systematically, but donors' levels deeper than 0.1 eV were 0.3 eV from measured ones on average, and anion vacancies' 0.5 eV."}, "notes": ["Charges from +4 to −2 were calculated, in a supercell of 50 atoms whose images lie 11.2 Å apart. There, at one mean-value k-point, away from Γ, VASP relaxed 26 defect structures with PBEsol, and then, with r²SCAN+rVV10, the best at each charge that the defect held. A relaxation stops, often at its first step in the second functional, once it is predicted to gain under 4 meV more in the first or 8 meV in the second, and that gain is counted. One that runs out of steps may have up to 50 meV left. The size correction (after Kumagai and Oba) uses a static permittivity of 16 to 104 by axis.", "Only its likeliest places were calculated, so a lower one may have been missed. Only the nearest neighbours are listed, so longer bonds may be left out.", "The remaining notes are on the crystal's structure and ground state.", "The ground state's two gaps alone don't show whether spin–orbit coupling has inverted the bands.", "Without spin–orbit coupling, the gap in r²SCAN+rVV10 of a compound of Pb, Bi or Po can be far wider than the real one, as it is in PbTe and Bi₂Te₃.", "With spin–orbit coupling a gap in r²SCAN+rVV10 is usually too narrow, unless the bands are inverted, so it needn't be nearer the real one than the gap without."], "caution": "Some of these results are doubtful; see the notes after them.", "structure": {"cell": {"a": 4.236, "c": 29.873}, "sites": [["Bi", "6c", 0, 0, 0.4043], ["Te", "3a", 0, 0, 0], ["Se", "6c", 0, 0, 0.2122]], "relaxed_in": "r²SCAN+rVV10", "starting_structure": "a calculated one from the Materials Project"}, "values": {"host_band_gap_eV": 1.19, "stable_charges": [4, 2, 0], "further_charges_may_be_stable": true, "transition_levels": [{"charges": "+4/+2", "above_valence_band_eV": 0.19, "below_conduction_band_eV": 1.0}, {"charges": "+2/0", "above_valence_band_eV": 0.36, "below_conduction_band_eV": 0.83}]}, "ground_state": {"method": "r²SCAN+rVV10", "program": "our DFT code", "energy_above_hull_meV_per_atom": 41, "magnetic_order": "none"}, "notes_on_the_results": {"notes": ["VASP then ran HSE06 on seven of the defect's structures and on the perfect cell, with the atoms held. Those are the states that were stable in r²SCAN or might become so, and the hybrid hasn't tested any other charge. The valence-band top is the perfect cell's highest level, moved by r²SCAN's step from its k-point to the true top, and the gap of 1.2 eV is HSE06's by our DFT code. These values leave out spin–orbit coupling, which narrows the ground state's gap by 0.92 eV.", "The study in r²SCAN has these doubts. At a charge of −2, but for the move of the conduction-band bottom to HSE06's, electrons are bound hardly more deeply than in the perfect crystal, if at all, and may lie on the host. So that charge isn't counted. Whether a charge more negative than 0 is stable isn't known, since that turns on an energy that this method can't give. The hybrid ran only on its structures, so a level beside a charge of −2 isn't settled here either.", "As the Fermi level rises through the gap, the defect's charge goes from +4 to +2, then 0. (+4/+2) lies 0.19 eV above the valence-band top and 1.00 eV below the conduction-band bottom. It takes more than one electron at once (negative U), and there the charge +3 lies 0.11 eV higher. (+2/0) lies 0.36 eV above the valence-band top and 0.83 eV below the conduction-band bottom. It takes more than one electron at once (negative U), and there the charge +1 lies 0.20 eV higher. No negative state was found to be stable in the gap (though −2 misses by under 0.01 eV).", "Counting from the valence-band top, the study from r²SCAN+rVV10's energies, in the same gap, has (+4/+2) at 0.20 eV; (+2/0) at 0.32 eV; (0/−2) at 1.17 eV. Not all of that study's levels are settled.", "At a charge of 0, it has 1 Se at 2.39 Å and 1 Bi at 2.73 Å, and one Se atom has moved 1.3 Å away from it. At a charge of +2, it has 3 Se at 2.44 to 2.58 Å. At a charge of +4, it has 6 Se at 2.68 to 2.71 Å.", "That near the valence-band top, and at so high a charge, (+4/+2) may not lie in the gap at all, given the error of the correction for the cell's size. Not every starting structure settled in the search for a distortion that traps a hole at a charge of −2, so a lower state at a charge of −1 may have been missed.", "The remaining notes are on the crystal's structure and ground state.", "Another structure of this formula, one from the Materials Project in space group R3m, lies 40 meV per atom below the crystal."]}, "run_times": {"this_property": ["Our DFT code, r²SCAN single point, 2 runs (5 atoms): 6 s (81 k-points) and 6 s (338 k-points) on 4 vCPUs (Intel Xeon).", "Our DFT code, r²SCAN single point with band energies, 4 runs (5 atoms): from 5 s (121 k-points, bands at 4 k-points) to 8 s (81 k-points, bands at 59 k-points) on 4 vCPUs, summing to 26 s.", "Our DFT code, HSE06 single point with band energies (5 atoms, 100 k-points, bands at 7 k-points): 65 s on 16 vCPUs (AMD EPYC).", "Our DFT code, r²SCAN DFPT Γ-point phonons, permittivity and Born charges with their ground state (5 atoms, 200 k-points, 1,350-point k-mesh for the density and further k-points of its own for the field's response): 44 s on 16 vCPUs (AMD EPYC).", "pydefect, finite-size charge corrections, 32 runs: 2 to 4 s each on 4 vCPUs, summing to 89 s.", "Its runs, timed or not, include those on the perfect crystal, and the semilocal search for the defect's structures."]}}